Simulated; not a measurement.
{"formula": "Fe3Zn4", "space_group": "P6_3/m", "property": "relaxed structure and formation energy", "method": {"name": "r²SCAN", "program": "dft", "known_error": "On magnetic metals in our tests, it missed measured formation enthalpies by 0.08 eV per atom and volumes by 2% on average. Its competing phases and elements may have used any of our builds. Put on one zero, their energies agreed within 0.13 meV per atom in nine of ten, but about one magnetic run in fifty ended in another state."}, "notes": ["A learned potential took the relaxation's first steps, and DFT finished it. No distortion of lower symmetry was looked for, except any that an order of spins or orbitals brings, so the crystal may be unstable against one.", "The hull is built from a list of measured and predicted phases of these elements, in the same method. Most of those were relaxed by a learned potential and then loosely by DFT, which in a few left the potential's cell as it was.", "In our tests the cohesive energies of 22 transition metals missed by 0.4 eV per atom on average, and a compound carries its elements' errors in proportion.", "The states at the Fermi level are averaged over about 0.1 eV.", "A label such as Zn1 counts that element's sites, in the structure's order.", "The formation energy is relative to ferromagnetic bcc Fe and hcp Zn.", "Our list of phases has no other structure of this formula, so none was compared.", "r²SCAN puts the magnetic metals Cr, Fe and Co too low in energy beside many of their compounds, so one that has been made can seem unstable, most of all where that element is among its competing phases. In our tests, the formation energies of CoSb, Co₂P, Zr₂Co, HfCo₂, FeGe, FeSi and Cr₃Si lay about 0.1 to 0.2 eV per atom above measured ones, but those of Pt's alloys with Cr or Fe (CrPt₃, FePt, FePt₃ and Fe₃Pt) lay about as far below.", "r²SCAN can give a metal moments that are too large, or that the real one lacks, and can choose the wrong order."], "structure": {"cell": {"a": 6.943, "c": 4.289}, "sites": [["Fe", "6h", 0.4849, 0.1018, 0.25], ["Zn", "2c", "1/3", "2/3", 0.25], ["Zn", "6h", 0.0519, 0.8063, 0.25]], "relaxed_in": "r²SCAN", "before_relaxation": {"source": "a calculated one from the Open Quantum Materials Database", "space_group": "P6_3/m", "cell": {"a": 6.943, "c": 4.257}, "sites": [["Fe", "6h", 0.4842, 0.1005, 0.25], ["Zn", "2c", "1/3", "2/3", 0.25], ["Zn", "6h", 0.0492, 0.8033, 0.25]]}}, "values": {"formation_energy_eV_per_atom": 0.008, "energy_above_hull_meV_per_atom": 33, "cohesive_energy_eV_per_atom": 2.83, "band_gap_eV": 0.0, "states_at_fermi_level_per_eV_per_atom": 0.35, "unenhanced_sommerfeld_coefficient_mJ_per_K2_per_mol_of_atoms": 0.84, "density_g_per_cm3": 7.96, "volume_Å3_per_atom": 12.79, "magnetic_order": "ferromagnetic", "kind_of_order_is_decided_in_this_method": true, "net_moment_μB_per_formula_unit": 7.8, "dimensions_of_bonding": 3, "is_polar": false, "nearest_neighbours_Å": {"Fe–Fe": 2.54, "Fe–Zn": 2.58, "Zn–Zn": 2.58}, "neighbours": {"Fe": "4 Fe (2 at 2.54 and 2 at 2.63 Å) and 8 Zn at 2.58 to 2.66 Å [anticuboctahedron]", "Zn1": "3 Zn at 2.58 Å and 9 Fe (6 at 2.60 and 3 at 2.66 Å) [anticuboctahedron]", "Zn2": "5 Fe (1 at 2.58, 2 at 2.63 and 2 at 2.66 Å) and 7 Zn (1 at 2.58, 4 at 2.65 and 2 at 2.70 Å) [anticuboctahedron]"}, "lowest_mixture_of_other_formulas": [{"formula": "Fe4Zn9", "space_group": "I-43m", "share_of_atoms": 0.825, "formation_energy_eV_per_atom": -0.031, "structure_is_from": "the Materials Project"}, {"formula": "Fe", "share_of_atoms": 0.175}], "energy_above_that_mixture_meV_per_atom": 33}, "notes_on_the_results": {"notes": ["The relaxed crystal is itself among the listed phases, one from OQMD."]}, "run_times": {"relaxation_and_ground_state": ["The learned potential PET-OMat, first guess at the structure, which DFT may not use (14 atoms): 12 s on 4 vCPUs (AMD EPYC).", "r²SCAN single point, 12 runs: from 9 s (14 atoms, 324 k-points, light settings) to 2.6 min (14 atoms, 324 k-points, spin-polarised, light settings) on 4 vCPUs, summing to 11 min.", "r²SCAN single point (28 atoms, 180 k-points, spin-polarised, light settings): 49 s on 16 vCPUs (AMD EPYC).", "r²SCAN single point (28 atoms, 240 k-points, spin-polarised): 4 s on one H100 GPU.", "r²SCAN relaxation, 3 runs (14 atoms, spin-polarised): from 25 s (243 k-points, 4 steps) to 3.1 min (243 k-points, 8 steps) on 4 vCPUs, summing to 5.2 min.", "r²SCAN relaxation (28 atoms, 135 k-points, spin-polarised, 7 steps): 6 s on one H100 GPU.", "r²SCAN single point with band energies (14 atoms, 588 k-points, bands at 168 k-points, spin-polarised): 92 s on 4 vCPUs (Intel Xeon 6975P-C).", "Together these used 86 vCPU-minutes and 10 s of an H100."]}}